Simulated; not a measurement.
{"formula": "Ca5Zn2Bi", "space_group": "I4/mcm", "property": "magnetic ground state among collinear orders", "method": {"name": "r²SCAN", "program": "dft", "known_error": "On metals with no moment on V to Ni or in an f shell in our tests, it told rightly whether a magnet has a net moment or is an antiferromagnet in 4 of 7, gave moments to 7 of 18 that have no magnetic order, and made weak magnets' moments several times too large. Its competing phases and elements may have used any of our builds. Put on one zero, their energies agreed within 0.13 meV per atom in nine of ten, but about one magnetic run in fifty ended in another state."}, "notes": ["The moments are spins alone, and a site's is that within a sphere whose radius is about 0.4 of its atom's shortest bond.", "A label such as Ca1 counts that element's sites, in the structure's order.", "The values with spin–orbit coupling rest on a further run, with no atom moved and the spins started along c. All the others leave it out.", "The polarisation is averaged over about 0.1 eV."], "caution": "Some of these results are doubtful; see the notes after them.", "structure": {"cell": {"a": 8.007, "c": 15.05}, "sites": [["Ca", "4c", 0, 0, 0], ["Ca", "16l", 0.1711, 0.6711, 0.1409], ["Zn", "8h", 0.3868, 0.8868, 0], ["Bi", "4a", 0, 0, 0.25]], "relaxed_in": "r²SCAN", "starting_structure": "a calculated one from the Alexandria database"}, "values": {"magnetic_order": "ferromagnetic", "kind_of_order_is_decided_in_this_method": false, "net_moment_μB_per_formula_unit": 1.37, "magnetisation_T": 0.066, "site_moments_μB": {"Ca1": 0.04, "Ca2": 0.08}, "spin_polarisation_at_fermi_level_percent": 30, "with_spin_orbit": {"net_spin_moment_μB_per_formula_unit": 1.34}, "without_it_on_the_same_k_points": {"net_spin_moment_μB_per_formula_unit": 1.33}, "list_of_orders": [{"order": "parallel spins", "energy_meV_per_magnetic_atom": 0}, {"order": "no moments", "energy_meV_per_magnetic_atom": 15.1}]}, "ground_state": {"method": "r²SCAN", "program": "dft", "energy_above_hull_meV_per_atom": 17}, "notes_on_the_results": {"notes": ["By their coarse meshes of k-points, the list's energies can be several meV off.", "The magnetic order is undecided, since the lowest states are too close to rank with confidence. One of them has a net moment of 0.4 μB per formula unit, and the values are for another. DFT often gives a metal weak moments that the real one lacks, so this one's may not be real.", "This is the lowest state found from seven collinear starts. The list's distances and energies, per magnetic atom, are from rougher runs with fewer k-points, on the structure relaxed from parallel spins. With the two compared states relaxed and with the full k-points, the best other state lies 12.9 meV per magnetic atom higher. Most of the moment lies outside the spheres of the atoms that count as magnetic, so these energies aren't couplings between those atoms' spins. The atoms that count as magnetic here are 4/5 of the Ca."]}}